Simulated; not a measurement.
{"material": "amorphous SiO₂/largely crystalline HfO₂ with an oxide layer of Li, at 3.6×10¹⁴ cations/cm²", "family": "thinner and thicker dipole layers between amorphous silica and largely crystalline hafnia", "design": {"dopant": "Li", "codopant": null, "share": 50, "cations": 4}, "added_cations_1e14_per_cm2": {"Li": 3.63}, "method": "Learned potentials made this structure. NEP89 quenched the two films, and PET-MAD relaxed them, and then, with every mass set to 25 u, melted the middle of the stack at 5000 K, held it at 3200 K for 4.5 ps, cooled it to 1400 K in 9 ps and then to 100 K, and relaxed it. r²SCAN at 500 eV (PAW, Γ point, dipole correction) then relaxed it for up to 12 steps, towards 0.12 eV/Å. Atoms tagged 0 stayed where the potentials put them, and those tagged 2 moved as one body. The undoped stacks' and crystalline oxides' values were calculated beforehand in the DFT code, with the same PAW files. A threshold shift is the vacuum step of a blank, which is the same stack with a layer of HfO₂, less this stack's. The blank's layer has as many cations as this one. What HSE06 adds to the blank is taken from a blank with eight. No cell was tested for whether bonds still join the silica to the hafnia.", "check_against_measurements": "At this dose the method failed its check. With La, Al and Y, mean shifts from the blank were 0.165 V off, where predicting no shift gives 0.166, though the three came out in the measured order. From the stack with no layer, which wasn't the check's zero, they were 0.05 V off. The measured values were interpolated or scaled from other doses, and the other elements and quantities are unchecked at this one. No measured shift was compared for Li.", "limits": "There is no silicon channel, gate metal or fixed charge, and the layer was put at the interface by hand. The potentials have no explicit long-range electrostatics. PET-MAD's energies favour large dipoles more than r²SCAN's do, so it probably exaggerates differences between layers. The slab's free faces can set its gap. The melt's height is fixed by an assumed volume for each oxide, which the added thickness mostly repeats.", "note": "This is one small glass. Its step scatters from glass to glass by 0.6 to 1.2 V, depending on the layer, so only the mean of many is a prediction. A state's shares are as the DFT code divides it among the atoms, and another division would give other shares.", "zero_of_the_shifts": "The blank only adds HfO₂ to HfO₂, which should shift nothing, yet its vacuum step lies 0.21 ± 0.05 V from that of the stack with no layer, for an unknown cause. So the zero of these shifts is unsure by about that much, and those from the blank were mostly more negative than the measured ones.", "threshold_shift_of_all_cells_V": {"mean": -0.721, "standard_error": 0.085, "cells": 127, "mean_from_the_stack_with_no_layer": -0.509}, "r2SCAN": {"vacuum_step_hafnia_less_silica_eV": -1.262, "slab_gap_eV": 4.403, "highest_filled_state_shares": {"Si": 0.0, "O": 0.95, "Hf": 0.04, "Li": 0.0}, "lowest_empty_state_shares": {"Si": 0.0, "O": 0.39, "Hf": 0.6, "Li": 0.01}, "threshold_shift_V": -0.563, "largest_force_left_eV_per_angstrom": 0.115, "dopants": {"Li": {"effective_coordination_number": 2.63, "oxygen_bond_angstrom": 1.967, "share_of_its_oxygens_on_Si": 0.55, "share_of_its_oxygens_on_Hf": 0.82}}, "Si_O_Si_bridges": 39, "oxygens_on_one_Si": 18, "O_O_bonds": 0}, "structure_from_the_learned_potentials": {"cell_angstrom": [10.5, 10.5, 27.0], "elements": "Si O Si O O O O O O Si O O Si O O O Si O O O Si O O O Si O O O O O Si O Si Si Si Si Si Si O O O O O Si Si O O O Si O O Si O Si Si O O Si O Si O O O O Si O O O O O Si O O Hf O O O O O O O O Hf Hf O Hf O O Hf O O O O O O O O O Hf Hf Hf Hf Hf Hf Hf O Hf O O O O O Hf Hf Hf Hf O O O Hf O O O Hf O O O Hf O O O O O Hf Hf O O O O Hf O Hf O O O Li Li Li O Li", "tags": "001010011000010001111111000001010000111000110110110101100110010001101110211221221112112121212112221212111221111211212211222211222212122112121221111111", "positions_angstrom": [[4.132, 8.754, 5.938], [2.688, 8.373, 5.236], [7.579, 0.933, 13.723], [7.721, 10.191, 6.299], [8.079, 9.942, 13.305], [3.812, 10.216, 6.546], [1.936, 1.716, 6.057], [4.848, 1.733, 10.128], [2.998, 0.922, 13.082], [5.612, 3.394, 6.65], [0.353, 2.418, 8.146], [10.269, 0.332, 6.653], [8.254, 7.881, 8.474], [9.328, 2.878, 10.348], [8.756, 3.938, 7.909], [3.432, 5.638, 8.356], [9.342, 2.672, 8.74], [2.406, 2.188, 10.827], [5.931, 5.423, 14.823], [6.856, 3.272, 10.73], [3.283, 8.826, 11.022], [4.564, 4.41, 10.44], [8.577, 4.59, 12.323], [1.285, 6.482, 9.885], [0.407, 1.832, 6.608], [3.043, 1.366, 8.326], [9.001, 9.326, 8.456], [4.945, 4.82, 6.227], [0.233, 7.231, 5.558], [1.998, 8.138, 11.786], [9.237, 6.753, 5.996], [3.65, 7.729, 9.848], [8.638, 3.799, 6.282], [2.546, 6.866, 8.981], [3.883, 5.871, 6.802], [1.753, 7.31, 6.084], [1.383, 6.625, 11.504], [6.853, 5.078, 16.087], [2.943, 10.207, 10.271], [9.83, 2.774, 5.781], [2.514, 5.866, 5.906], [5.71, 3.415, 8.254], [10.143, 4.071, 14.829], [0.69, 2.91, 14.498], [7.04, 8.724, 6.08], [4.783, 6.07, 12.468], [8.307, 8.776, 15.641], [8.46, 1.379, 8.262], [5.508, 3.206, 9.859], [8.189, 2.003, 12.684], [4.424, 7.41, 6.826], [7.672, 8.574, 14.16], [5.634, 8.903, 5.276], [3.924, 4.84, 11.87], [8.256, 3.219, 11.559], [9.16, 6.843, 7.619], [8.917, 5.226, 5.569], [3.311, 1.23, 9.888], [7.825, 7.333, 9.904], [3.354, 1.25, 6.758], [6.888, 8.104, 7.602], [10.443, 6.4, 12.108], [7.098, 3.296, 5.985], [4.581, 2.198, 6.246], [8.854, 0.055, 7.412], [1.219, 2.96, 12.973], [3.809, 3.454, 12.73], [1.863, 7.658, 7.703], [8.196, 7.277, 13.406], [4.528, 9.089, 11.993], [2.621, 2.357, 12.432], [8.114, 7.74, 5.334], [9.259, 1.484, 21.709], [4.301, 10.107, 13.788], [6.014, 8.561, 14.248], [6.45, 1.482, 21.76], [9.26, 4.986, 21.707], [3.356, 8.448, 14.391], [1.52, 3.233, 19.948], [4.015, 8.482, 21.71], [0.274, 7.574, 17.308], [2.03, 2.829, 15.483], [1.07, 0.889, 16.453], [0.054, 10.231, 21.336], [5.283, 8.37, 17.279], [4.767, 6.926, 14.249], [4.01, 1.489, 21.705], [2.806, 8.487, 17.932], [7.887, 1.483, 20.236], [8.557, 5.029, 18.166], [4.051, 6.732, 19.751], [10.039, 0.016, 17.222], [9.266, 8.484, 21.71], [8.287, 5.902, 15.784], [4.538, 3.12, 16.591], [4.007, 4.986, 21.711], [6.449, 4.982, 21.761], [4.045, 3.24, 19.75], [9.524, 5.791, 13.841], [5.304, 6.733, 21.336], [4.252, 9.99, 17.586], [2.638, 4.984, 20.235], [9.069, 3.205, 17.574], [8.982, 6.917, 17.469], [4.364, 6.646, 17.682], [6.77, 3.233, 19.947], [0.057, 6.733, 21.332], [4.167, 0.376, 15.724], [7.834, 1.062, 15.353], [7.254, 3.487, 16.235], [2.663, 1.259, 17.931], [9.296, 3.232, 19.753], [1.751, 7.78, 15.854], [2.767, 3.276, 17.336], [7.887, 4.983, 20.236], [5.813, 1.824, 15.897], [9.299, 10.232, 19.752], [1.2, 4.984, 21.758], [5.924, 1.073, 13.842], [8.08, 10.264, 17.088], [1.2, 1.482, 21.764], [6.456, 8.484, 21.762], [6.773, 10.232, 19.944], [5.299, 3.233, 21.334], [3.479, 6.474, 15.859], [1.398, 9.69, 15.486], [6.775, 6.734, 19.95], [5.307, 10.231, 21.334], [1.523, 10.234, 19.948], [4.05, 10.23, 19.753], [8.023, 8.518, 18.156], [9.3, 6.734, 19.75], [6.049, 5.658, 17.377], [2.642, 8.484, 20.236], [2.636, 1.484, 20.237], [8.142, 1.589, 18.136], [2.84, 5.098, 18.108], [1.526, 6.735, 19.942], [0.454, 2.751, 17.399], [0.05, 3.232, 21.336], [0.072, 1.422, 14.76], [7.891, 8.483, 20.237], [1.206, 8.482, 21.759], [6.071, 0.493, 17.338], [0.529, 6.832, 14.688], [8.78, 6.303, 11.096], [0.181, 10.148, 14.042], [0.157, 9.297, 18.462], [2.419, 5.445, 11.896], [6.029, 7.36, 10.409]]}, "structure_after_r2SCAN": {"cell_angstrom": [10.5, 10.5, 27.0], "elements": "Si O Si O O O O O O Si O O Si O O O Si O O O Si O O O Si O O O O O Si O Si Si Si Si Si Si O O O O O Si Si O O O Si O O Si O Si Si O O Si O Si O O O O Si O O O O O Si O O Hf O O O O O O O O Hf Hf O Hf O O Hf O O O O O O O O O Hf Hf Hf Hf Hf Hf Hf O Hf O O O O O Hf Hf Hf Hf O O O Hf O O O Hf O O O Hf O O O O O Hf Hf O O O O Hf O Hf O O O Li Li Li O Li", "tags": "001010011000010001111111000001010000111000110110110101100110010001101110211221221112112121212112221212111221111211212211222211222212122112121221111111", "positions_angstrom": [[4.132, 8.754, 5.938], [2.688, 8.373, 5.236], [7.699, 0.784, 13.654], [7.721, 10.191, 6.299], [8.125, 9.796, 13.185], [3.812, 10.216, 6.546], [1.936, 1.716, 6.057], [4.884, 1.67, 10.102], [2.982, 0.783, 13.135], [5.612, 3.394, 6.65], [0.353, 2.418, 8.146], [10.269, 0.332, 6.653], [8.254, 7.881, 8.474], [9.358, 2.861, 10.34], [8.756, 3.938, 7.909], [3.432, 5.638, 8.356], [9.342, 2.672, 8.74], [2.438, 2.095, 10.862], [6.118, 5.288, 14.816], [6.886, 3.232, 10.742], [3.324, 8.795, 11.004], [4.564, 4.328, 10.433], [8.654, 4.418, 12.455], [1.309, 6.475, 9.899], [0.407, 1.832, 6.608], [3.043, 1.366, 8.326], [9.001, 9.326, 8.456], [4.945, 4.82, 6.227], [0.233, 7.231, 5.558], [2.065, 8.082, 11.79], [9.237, 6.753, 5.996], [3.694, 7.709, 9.816], [8.638, 3.799, 6.282], [2.546, 6.866, 8.981], [3.883, 5.871, 6.802], [1.753, 7.31, 6.084], [1.424, 6.565, 11.52], [7.029, 4.926, 16.083], [2.948, 10.156, 10.231], [9.83, 2.774, 5.781], [2.514, 5.866, 5.906], [5.71, 3.415, 8.254], [10.233, 3.907, 14.962], [0.853, 2.823, 14.575], [7.04, 8.724, 6.08], [4.822, 5.927, 12.503], [8.408, 8.653, 15.557], [8.46, 1.379, 8.262], [5.54, 3.154, 9.858], [8.261, 1.85, 12.599], [4.424, 7.41, 6.826], [7.784, 8.455, 14.081], [5.634, 8.903, 5.276], [3.945, 4.734, 11.875], [8.298, 3.137, 11.567], [9.16, 6.843, 7.619], [8.917, 5.226, 5.569], [3.339, 1.182, 9.878], [7.783, 7.371, 9.898], [3.354, 1.25, 6.758], [6.888, 8.104, 7.602], [10.485, 6.344, 12.124], [7.098, 3.296, 5.985], [4.581, 2.198, 6.246], [8.854, 0.055, 7.412], [1.286, 2.896, 13.015], [3.861, 3.337, 12.728], [1.863, 7.658, 7.703], [8.301, 7.136, 13.351], [4.588, 9.099, 11.926], [2.666, 2.25, 12.464], [8.114, 7.74, 5.334], [9.521, 1.293, 21.682], [4.446, 9.968, 13.773], [6.125, 8.436, 14.169], [6.712, 1.291, 21.733], [9.522, 4.795, 21.68], [3.515, 8.289, 14.323], [1.782, 3.042, 19.921], [4.277, 8.292, 21.684], [0.498, 7.398, 17.29], [2.237, 2.835, 15.469], [1.256, 0.685, 16.487], [0.316, 10.04, 21.309], [5.48, 8.19, 17.153], [4.923, 6.767, 14.259], [4.272, 1.298, 21.678], [3.056, 8.291, 17.947], [8.149, 1.292, 20.21], [8.784, 4.827, 18.128], [4.313, 6.541, 19.724], [10.233, -0.216, 17.192], [9.528, 8.294, 21.683], [8.448, 5.782, 15.779], [4.736, 2.946, 16.573], [4.269, 4.795, 21.684], [6.711, 4.791, 21.734], [4.307, 3.049, 19.724], [9.622, 5.622, 13.857], [5.566, 6.542, 21.309], [4.473, 9.814, 17.548], [2.901, 4.793, 20.208], [9.286, 3.022, 17.489], [9.22, 6.717, 17.478], [4.546, 6.492, 17.656], [7.032, 3.042, 19.92], [0.319, 6.542, 21.305], [4.364, 0.216, 15.705], [8.013, 0.91, 15.277], [7.434, 3.336, 16.203], [2.889, 1.067, 17.915], [9.558, 3.041, 19.726], [1.919, 7.594, 15.8], [2.968, 3.105, 17.323], [8.149, 4.792, 20.209], [6.008, 1.668, 15.879], [9.561, 10.041, 19.725], [1.462, 4.793, 21.731], [6.046, 0.942, 13.814], [8.27, 10.074, 17.018], [1.462, 1.291, 21.737], [6.718, 8.294, 21.735], [7.035, 10.041, 19.917], [5.561, 3.042, 21.307], [3.634, 6.316, 15.845], [1.668, 9.533, 15.485], [7.037, 6.544, 19.923], [5.569, 10.04, 21.308], [1.785, 10.043, 19.921], [4.312, 10.039, 19.726], [8.274, 8.334, 18.116], [9.562, 6.544, 19.723], [6.234, 5.485, 17.384], [2.904, 8.293, 20.21], [2.898, 1.293, 20.21], [8.385, 1.41, 18.082], [3.063, 4.921, 18.093], [1.788, 6.544, 19.915], [0.673, 2.544, 17.391], [0.312, 3.041, 21.31], [0.35, 1.286, 14.791], [8.154, 8.292, 20.211], [1.469, 8.291, 21.732], [6.28, 0.322, 17.318], [0.698, 6.611, 14.671], [8.7, 6.775, 11.373], [1.179, 10.315, 13.784], [0.352, 9.102, 18.459], [2.451, 5.364, 11.881], [5.897, 7.398, 9.872]]}, "run_times": ["melt and quench of 2 cells with the learned potential PET-MAD, 64 runs (150 atoms): 2,123 to 4,184 s each on 4 vCPUs (AMD EPYC, Intel Xeon).", "r²SCAN relaxation, 127 runs (150 atoms): 63 to 584 s each on 16 vCPUs (AMD EPYC, Intel Xeon).", "HSE06 single point, 4 runs (150 atoms): 293 to 664 s each on 16 vCPUs (AMD EPYC)."]}